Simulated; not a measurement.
{"formula": "Ti2MnCo", "space_group": "Fm-3m", "property": "optical response and colour of a metal", "method": {"name": "r²SCAN", "program": "dft", "known_error": "In our tests on 21 metals, its reflectance near 633 nm missed the measured one by 4 percentage points in the median, but by 19 to 28 in copper, TiN and AuAl₂, and in an earlier test by 38 in VN."}, "notes": ["The spectrum is that of independent particles, without local fields or spin–orbit coupling. The free electrons' damping isn't calculated, but taken as 0.1 eV. The transitions between bands are smeared by 0.1 eV, and their lifetimes, which would smooth peaks and dips, are left out.", "A reflectance is a flat surface's at normal incidence, and the colour is that of its mirror reflection in daylight. They and ε are means over polarisations. The film is free-standing and has that mean ε, and the sunlight is AM1.5G. The sphere is far smaller than the wavelength, and a value for a range is a mean over photon energy.", "These are the figures of the magnetic order that is given, and can change much with that order. The plasma energy and colour can be far off if the moments are false. Its magnetic order, with its orbitals, has less symmetry than the structure, and so adds to any difference between polarisations. Domains, or warmth, would average that part out.", "The lowest plasmon is taken as the first energy at which ε₁ rises through zero with an ε₂ under 2, or under 5 if that zero is sharp. The strongest peak of energy loss can lie far higher. Over 8 eV ε₁ often grazes zero, so the plasmon can be many eV wide, and another zero could have counted. Its energy hasn't been tested against measurement.", "The remaining notes are on the crystal's structure and ground state.", "r²SCAN puts the magnetic metals Cr, Fe and Co too low in energy beside many of their compounds, so one that has been made can seem unstable, most of all where that element is among its competing phases.", "r²SCAN can give a metal moments that are too large, or that the real one lacks, and can choose the wrong order."], "structure": {"cell": {"a": 5.908}, "sites": [["Ti", "8c", 0.25, 0.25, 0.25], ["Mn", "4a", 0, 0, 0], ["Co", "4b", 0.5, 0.5, 0.5]], "relaxed_in": "r²SCAN", "starting_structure": "a calculated one from the Open Quantum Materials Database"}, "values": {"unscreened_plasma_energy_of_free_electrons_eV": 3.17, "lowest_plasmon_eV": 10.18, "interband_onset_eV": null, "reflectance_percent": {"450 nm": 61, "550 nm": 56, "633 nm": 56, "650 nm": 56}, "permittivity_at_633_nm": {"ε1": 14, "ε2": 31}, "interband_ε2": {"0.5 eV": 60, "0.75 eV": 50, "1 eV": 35, "1.25 eV": 26, "1.5 eV": 25, "2 eV": 30, "3 eV": 26, "5 eV": 10}, "colour_CIELAB": {"L*": 80, "a*": 1, "b*": -4, "C*": 4}, "sunlight_absorbed_by_an_opaque_piece_percent": 42, "daylight_through_a_10_nm_film_percent": 13, "width_of_hyperbolic_range_eV": null, "absorption_of_a_small_sphere_in_water_um2_per_um3": {"400 to 700 nm": 7.6, "700 to 1350 nm": 3.8}, "mean_interband_ε2_from_800_to_2500_nm": 38}, "ground_state": {"method": "r²SCAN", "program": "dft", "energy_above_hull_meV_per_atom": 19, "magnetic_order": "antiferromagnetic"}, "notes_on_the_results": {"notes": ["The free electrons' plasma energy is 3.17 eV (3.3 along c, 3.1 along b and 3.1 along a). The mean ε₁ first rises through zero at 0.42 eV, but with an ε₂ of 73 that is too damped to count as a plasmon. The lowest zero that is sharp, or has little loss, is the plasmon at 10.18 eV.", "Up to 8 eV, the mean ε₂ of the transitions between bands has local peaks of 37 at 2.6 eV and 3.7 at 7.4 eV. It is already over 1 at 0.3 eV, the lowest energy that is looked at, so no onset is given. A clear window, in which it stays under 1 just above the plasmon, is looked for only where the plasmon lies under 5 eV.", "The absorption of a small sphere of it in water has no strong, clear peak between 0.5 and 5 eV, but rises to 33 μm² per μm³ by 5 eV. The sphere's plasmon needs ε₁ near −3.5 and a small ε₂.", "From 0.39 eV to 0.52 eV, ε₁ is negative for one polarisation and positive for another. But to count as hyperbolic it has to be larger in size than ε₂ in both, and no such range is 0.05 eV wide. Within that stretch it comes nearest at 0.44 eV, where ε is −8.2 + 70i along c and 9.1 + 72i along a.", "The order of its spins splits polarisations that the structure makes alike, so its contrast between polarisations and any hyperbolic range may owe something to that order, and aren't given as values.", "The remaining notes are on the crystal's structure and ground state.", "The crystal lies 19 meV per atom above another structure of this formula, one from OQMD in space group P4/mmm."]}, "run_times": {"this_property": ["r²SCAN single point with independent-particle optics (8 atoms, 2,048 k-points, 131 bands, k·p interpolation between the k-points, spin-polarised): 1.8 min on 16 vCPUs (AMD EPYC)."]}}